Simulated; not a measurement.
{"formula": "MgGaO(BO3)", "space_group": "Pnma", "property": "infrared spectrum", "method": {"name": "r²SCAN, from the harmonic vibrations at Γ and the Born charges", "program": "dft", "known_error": "In our tests of r²SCAN on 200 measured infrared and Raman lines of 41 crystals, half of the frequencies were within 1.6% and nine in ten within 7%, soft ones worst, but no intensity was compared with a measurement."}, "notes": ["By symmetry, the optical modes are 14Ag + 7B1g + 14B2g + 7B3g, seen in Raman spectra alone; 13B1u + 6B2u + 13B3u, seen in infrared spectra alone; and 7Au, seen in neither.", "Only a few kinds of bond are examined in naming a mode's motion, so it may also stretch others.", "The lines are at their harmonic, transverse frequencies. Stability away from Γ wasn't calculated. Intensities are areas, averaged over directions and for a mole of the formula as it's written. A relative one has the largest as 100, and is null where symmetry forbids the line. Brackets give the direction of the field that is absorbed. Only the main shares of the kinetic energy are given.", "The remaining notes are on the crystal's structure and ground state.", "The gap in r²SCAN is typically 20 to 30% too narrow, by our tests."], "caution": "Some of these results are doubtful; see the notes after them.", "values": {"infrared_active_lines": 32, "strongest_line_cm-1": 1147, "its_intensity_km_per_mol": 1248, "total_intensity_km_per_mol": 5168, "highest_polar_longitudinal_frequency_cm-1": 1499, "lines": [{"frequency_cm-1": 92, "symmetry": "Au", "relative_intensity": null, "raman_active": false, "kinetic_energy": "Ga 82%, O 18%"}, {"frequency_cm-1": 122, "symmetry": "B3g", "relative_intensity": null, "raman_active": true, "kinetic_energy": "O 73%, Mg 22%"}, {"frequency_cm-1": 122, "symmetry": "Au", "relative_intensity": null, "raman_active": false, "kinetic_energy": "O 54%, Mg 44%"}, {"frequency_cm-1": 141, "symmetry": "B1g", "relative_intensity": null, "raman_active": true, "kinetic_energy": "Ga 37%, O 34%, Mg 27%"}, {"frequency_cm-1": 144, "symmetry": "B2u (∥ b)", "relative_intensity": 5, "raman_active": false, "kinetic_energy": "Ga 46%, O 31%, Mg 16%"}, {"frequency_cm-1": 145, "symmetry": "B1u (∥ c)", "relative_intensity": 0, "raman_active": false, "kinetic_energy": "Ga 69%, O 26%"}, {"frequency_cm-1": 146, "symmetry": "Ag", "relative_intensity": null, "raman_active": true, "kinetic_energy": "Ga 86%"}, {"frequency_cm-1": 157, "symmetry": "B3u (∥ a)", "relative_intensity": 0, "raman_active": false, "kinetic_energy": "Ga 61%, Mg 23%, O 16%"}, {"frequency_cm-1": 167, "symmetry": "B3g", "relative_intensity": null, "raman_active": true, "kinetic_energy": "Ga 92%"}, {"frequency_cm-1": 172, "symmetry": "Ag", "relative_intensity": null, "raman_active": true, "kinetic_energy": "O 43%, Mg 37%"}, {"frequency_cm-1": 176, "symmetry": "B2g", "relative_intensity": null, "raman_active": true, "kinetic_energy": "Ga 78%"}, {"frequency_cm-1": 182, "symmetry": "B1g", "relative_intensity": null, "raman_active": true, "kinetic_energy": "Ga 55%, O 24%, Mg 21%"}, {"frequency_cm-1": 190, "symmetry": "B2u (∥ b)", "relative_intensity": 10, "raman_active": false, "kinetic_energy": "O 76%, Mg 22%", "motion": "turns BO₃ groups"}, {"frequency_cm-1": 202, "symmetry": "B3g", "relative_intensity": null, "raman_active": true, "kinetic_energy": "O 50%, Mg 34%", "motion": "shifts BO₃ groups"}, {"frequency_cm-1": 207, "symmetry": "Ag", "relative_intensity": null, "raman_active": true, "kinetic_energy": "O 34%, Mg 33%, Ga 29%"}, {"frequency_cm-1": 213, "symmetry": "B1g", "relative_intensity": null, "raman_active": true, "kinetic_energy": "O 83%", "motion": "stretches Ga–O"}, {"frequency_cm-1": 216, "symmetry": "B3u (∥ a)", "relative_intensity": 3, "raman_active": false, "kinetic_energy": "O 41%, Ga 35%"}, {"frequency_cm-1": 223, "symmetry": "Au", "relative_intensity": null, "raman_active": false, "kinetic_energy": "O 86%", "motion": "turns BO₃ groups"}, {"frequency_cm-1": 231, "symmetry": "B1u (∥ c)", "relative_intensity": 12, "raman_active": false, "kinetic_energy": "O 56%, Ga 36%"}, {"frequency_cm-1": 259, "symmetry": "B3u (∥ a)", "relative_intensity": 0, "raman_active": false, "kinetic_energy": "O 67%, Ga 20%"}, {"frequency_cm-1": 266, "symmetry": "B2g", "relative_intensity": null, "raman_active": true, "kinetic_energy": "O 41%, Mg 34%, Ga 22%"}, {"frequency_cm-1": 266, "symmetry": "B1g", "relative_intensity": null, "raman_active": true, "kinetic_energy": "O 90%", "motion": "turns BO₃ groups"}, {"frequency_cm-1": 266, "symmetry": "Au", "relative_intensity": null, "raman_active": false, "kinetic_energy": "O 84%", "motion": "shifts BO₃ groups"}, {"frequency_cm-1": 282, "symmetry": "B2g", "relative_intensity": null, "raman_active": true, "kinetic_energy": "Ga 57%, O 33%"}, {"frequency_cm-1": 295, "symmetry": "Ag", "relative_intensity": null, "raman_active": true, "kinetic_energy": "O 74%", "motion": "shifts BO₃ groups"}, {"frequency_cm-1": 295, "symmetry": "B1u (∥ c)", "relative_intensity": 0, "raman_active": false, "kinetic_energy": "O 45%, Mg 33%"}, {"frequency_cm-1": 297, "symmetry": "B2u (∥ b)", "relative_intensity": 0, "raman_active": false, "kinetic_energy": "O 99%", "motion": "turns BO₃ groups"}, {"frequency_cm-1": 297, "symmetry": "B3g", "relative_intensity": null, "raman_active": true, "kinetic_energy": "O 98%", "motion": "turns BO₃ groups"}, {"frequency_cm-1": 313, "symmetry": "B1u (∥ c)", "relative_intensity": 6, "raman_active": false, "kinetic_energy": "O 52%, Mg 34%"}, {"frequency_cm-1": 330, "symmetry": "B2g", "relative_intensity": null, "raman_active": true, "kinetic_energy": "Mg 59%, O 33%"}, {"frequency_cm-1": 348, "symmetry": "B3u (∥ a)", "relative_intensity": 3, "raman_active": false, "kinetic_energy": "Mg 56%, O 28%"}, {"frequency_cm-1": 351, "symmetry": "B2g", "relative_intensity": null, "raman_active": true, "kinetic_energy": "O 57%, Mg 29%"}, {"frequency_cm-1": 357, "symmetry": "Ag", "relative_intensity": null, "raman_active": true, "kinetic_energy": "Mg 46%, O 27%, Ga 25%", "motion": "stretches Mg–O"}, {"frequency_cm-1": 358, "symmetry": "B1u (∥ c)", "relative_intensity": 13, "raman_active": false, "kinetic_energy": "Mg 59%, O 36%", "motion": "stretches Mg–O"}, {"frequency_cm-1": 378, "symmetry": "B2g", "relative_intensity": null, "raman_active": true, "kinetic_energy": "O 60%, Mg 17%"}, {"frequency_cm-1": 385, "symmetry": "Ag", "relative_intensity": null, "raman_active": true, "kinetic_energy": "O 65%, Ga 28%"}, {"frequency_cm-1": 391, "symmetry": "B3u (∥ a)", "relative_intensity": 31, "raman_active": false, "kinetic_energy": "Mg 58%, O 40%", "motion": "stretches Mg–O"}, {"frequency_cm-1": 399, "symmetry": "B1u (∥ c)", "relative_intensity": 14, "raman_active": false, "kinetic_energy": "O 58%, Mg 33%"}, {"frequency_cm-1": 405, "symmetry": "Ag", "relative_intensity": null, "raman_active": true, "kinetic_energy": "O 50%, Mg 46%", "motion": "stretches Mg–O"}, {"frequency_cm-1": 409, "symmetry": "B3u (∥ a)", "relative_intensity": 25, "raman_active": false, "kinetic_energy": "O 70%, Mg 16%", "motion": "stretches Ga–O and Mg–O"}, {"frequency_cm-1": 428, "symmetry": "B2u (∥ b)", "relative_intensity": 46, "raman_active": false, "kinetic_energy": "O 75%, Mg 15%", "motion": "stretches Ga–O"}, {"frequency_cm-1": 429, "symmetry": "Au", "relative_intensity": null, "raman_active": false, "kinetic_energy": "O 74%, Mg 16%", "motion": "stretches Ga–O"}, {"frequency_cm-1": 441, "symmetry": "Ag", "relative_intensity": null, "raman_active": true, "kinetic_energy": "O 75%, Ga 16%", "motion": "stretches Ga–O"}, {"frequency_cm-1": 441, "symmetry": "Au", "relative_intensity": null, "raman_active": false, "kinetic_energy": "O 61%, Mg 33%", "motion": "stretches Mg–O"}, {"frequency_cm-1": 441, "symmetry": "B2u (∥ b)", "relative_intensity": 0, "raman_active": false, "kinetic_energy": "O 58%, Mg 32%", "motion": "stretches Mg–O"}, {"frequency_cm-1": 448, "symmetry": "B1g", "relative_intensity": null, "raman_active": true, "kinetic_energy": "O 49%, Mg 43%", "motion": "stretches Mg–O"}, {"frequency_cm-1": 448, "symmetry": "B3g", "relative_intensity": null, "raman_active": true, "kinetic_energy": "O 52%, Mg 43%", "motion": "stretches Mg–O"}, {"frequency_cm-1": 465, "symmetry": "B2g", "relative_intensity": null, "raman_active": true, "kinetic_energy": "O 64%, Mg 25%", "motion": "stretches Ga–O"}, {"frequency_cm-1": 473, "symmetry": "B2g", "relative_intensity": null, "raman_active": true, "kinetic_energy": "O 75%", "motion": "stretches Ga–O"}, {"frequency_cm-1": 508, "symmetry": "B1g", "relative_intensity": null, "raman_active": true, "kinetic_energy": "O 94%", "motion": "stretches Ga–O"}, {"frequency_cm-1": 509, "symmetry": "B3g", "relative_intensity": null, "raman_active": true, "kinetic_energy": "O 95%", "motion": "stretches Ga–O"}, {"frequency_cm-1": 509, "symmetry": "B1u (∥ c)", "relative_intensity": 21, "raman_active": false, "kinetic_energy": "O 84%", "motion": "stretches Ga–O"}, {"frequency_cm-1": 513, "symmetry": "B3u (∥ a)", "relative_intensity": 5, "raman_active": false, "kinetic_energy": "O 83%", "motion": "stretches Ga–O"}, {"frequency_cm-1": 542, "symmetry": "B3u (∥ a)", "relative_intensity": 2, "raman_active": false, "kinetic_energy": "O 85%", "motion": "stretches Ga–O and Mg–O"}, {"frequency_cm-1": 584, "symmetry": "B1u (∥ c)", "relative_intensity": 2, "raman_active": false, "kinetic_energy": "O 76%", "motion": "stretches Ga–O and Mg–O"}, {"frequency_cm-1": 617, "symmetry": "B2g", "relative_intensity": null, "raman_active": true, "kinetic_energy": "O 91%", "motion": "bends BO₃ groups"}, {"frequency_cm-1": 633, "symmetry": "B1u (∥ c)", "relative_intensity": 0, "raman_active": false, "kinetic_energy": "O 90%", "motion": "bends BO₃ groups"}, {"frequency_cm-1": 633, "symmetry": "Ag", "relative_intensity": null, "raman_active": true, "kinetic_energy": "O 97%", "motion": "stretches Mg–O and Ga–O"}, {"frequency_cm-1": 639, "symmetry": "B3u (∥ a)", "relative_intensity": 0, "raman_active": false, "kinetic_energy": "O 90%", "motion": "bends BO₃ groups"}, {"frequency_cm-1": 646, "symmetry": "Ag", "relative_intensity": null, "raman_active": true, "kinetic_energy": "O 89%", "motion": "bends BO₃ groups"}, {"frequency_cm-1": 650, "symmetry": "B2g", "relative_intensity": null, "raman_active": true, "kinetic_energy": "O 91%", "motion": "stretches Mg–O and Ga–O"}, {"frequency_cm-1": 663, "symmetry": "B3u (∥ a)", "relative_intensity": 0, "raman_active": false, "kinetic_energy": "O 89%", "motion": "bends BO₃ groups"}, {"frequency_cm-1": 665, "symmetry": "Ag", "relative_intensity": null, "raman_active": true, "kinetic_energy": "O 90%", "motion": "bends BO₃ groups"}, {"frequency_cm-1": 666, "symmetry": "B2g", "relative_intensity": null, "raman_active": true, "kinetic_energy": "O 93%", "motion": "bends BO₃ groups"}, {"frequency_cm-1": 674, "symmetry": "B1u (∥ c)", "relative_intensity": 0, "raman_active": false, "kinetic_energy": "O 89%", "motion": "bends BO₃ groups"}, {"frequency_cm-1": 722, "symmetry": "Au", "relative_intensity": null, "raman_active": false, "kinetic_energy": "B 76%, O 24%", "motion": "bends BO₃ groups"}, {"frequency_cm-1": 723, "symmetry": "B2u (∥ b)", "relative_intensity": 20, "raman_active": false, "kinetic_energy": "B 75%, O 24%", "motion": "bends BO₃ groups"}, {"frequency_cm-1": 724, "symmetry": "B1g", "relative_intensity": null, "raman_active": true, "kinetic_energy": "B 74%, O 25%", "motion": "bends BO₃ groups"}, {"frequency_cm-1": 724, "symmetry": "B3g", "relative_intensity": null, "raman_active": true, "kinetic_energy": "B 75%, O 25%", "motion": "bends BO₃ groups"}, {"frequency_cm-1": 943, "symmetry": "B3u (∥ a)", "relative_intensity": 5, "raman_active": false, "kinetic_energy": "O 94%", "motion": "stretches B–O"}, {"frequency_cm-1": 955, "symmetry": "B2g", "relative_intensity": null, "raman_active": true, "kinetic_energy": "O 95%", "motion": "stretches B–O symmetrically"}, {"frequency_cm-1": 959, "symmetry": "B1u (∥ c)", "relative_intensity": 0, "raman_active": false, "kinetic_energy": "O 97%", "motion": "stretches B–O symmetrically"}, {"frequency_cm-1": 968, "symmetry": "Ag", "relative_intensity": null, "raman_active": true, "kinetic_energy": "O 98%", "motion": "stretches B–O symmetrically"}, {"frequency_cm-1": 1142, "symmetry": "Ag", "relative_intensity": null, "raman_active": true, "kinetic_energy": "B 78%, O 22%", "motion": "stretches B–O antisymmetrically"}, {"frequency_cm-1": 1147, "symmetry": "B1u (∥ c)", "relative_intensity": 100, "raman_active": false, "kinetic_energy": "B 79%, O 21%", "motion": "stretches B–O antisymmetrically"}, {"frequency_cm-1": 1264, "symmetry": "B3u (∥ a)", "relative_intensity": 0, "raman_active": false, "kinetic_energy": "B 70%, O 29%", "motion": "stretches B–O antisymmetrically"}, {"frequency_cm-1": 1287, "symmetry": "B2g", "relative_intensity": null, "raman_active": true, "kinetic_energy": "B 70%, O 29%", "motion": "stretches B–O antisymmetrically"}, {"frequency_cm-1": 1396, "symmetry": "B3u (∥ a)", "relative_intensity": 88, "raman_active": false, "kinetic_energy": "B 70%, O 30%", "motion": "stretches B–O antisymmetrically"}, {"frequency_cm-1": 1432, "symmetry": "Ag", "relative_intensity": null, "raman_active": true, "kinetic_energy": "B 72%, O 28%", "motion": "stretches B–O antisymmetrically"}, {"frequency_cm-1": 1459, "symmetry": "B2g", "relative_intensity": null, "raman_active": true, "kinetic_energy": "B 70%, O 30%", "motion": "stretches B–O antisymmetrically"}, {"frequency_cm-1": 1462, "symmetry": "B1u (∥ c)", "relative_intensity": 0, "raman_active": false, "kinetic_energy": "B 68%, O 32%", "motion": "stretches B–O antisymmetrically"}]}, "structure": {"cell": {"a": 9.219, "b": 3.061, "c": 9.305}, "sites": [["Mg", "4c", 0.1035, 0.25, 0.1851], ["Ga", "4c", 0.1155, 0.25, 0.5677], ["B", "4c", 0.1657, 0.25, 0.8703], ["O", "4c", 0.008, 0.25, 0.3849], ["O", "4c", 0.0214, 0.25, 0.8706], ["O", "4c", 0.244, 0.25, -0.0002], ["O", "4c", 0.2419, 0.25, 0.7401]], "relaxed_in": "r²SCAN", "starting_structure": "a calculated one from the Materials Project"}, "ground_state": {"method": "r²SCAN", "program": "dft", "energy_above_hull_meV_per_atom": 0, "magnetic_order": "none"}, "notes_on_the_results": {"notes": ["The second strongest line, at 1396 cm⁻¹, is 88% as strong as the strongest, so a small error could make them change places.", "The Born charges, as means over directions and each element's atoms, are 2.16 for Mg, 3.12 for Ga, 2.13 for B and −1.85 for O. A line's dipole needn't follow from the mean Born charges, since their principal values run from 0.76 to 3.09 for B and from −2.83 to −1.27 for O."]}, "run_times": {"this_property": ["r²SCAN DFPT Γ-point phonons, permittivity and Born charges with their ground state (28 atoms, 32 k-points, further k-points of its own for the field's response): 2.4 min on 4 vCPUs (Intel Xeon 6975P-C)."]}}